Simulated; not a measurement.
{"formula": "CuAg4Ga4", "space_group": "I4/mmm", "property": "plasma frequency and Fermi velocity", "method": {"name": "r²SCAN", "program": "The DFT code and BoltzTraP2 26.3.1", "known_error": "In our tests on 28 metals, its plasma frequencies missed the measured ones by 13% in the median and were mostly too high, most of all in the magnets Fe and FeSn, at 1.7 and 2.6 times the measured."}, "notes": ["BoltzTraP2 interpolated the bands from 2418 irreducible k-points. The sums over the Fermi surface are at 300 K, without spin–orbit coupling. The plasma frequency is Drude's, unscreened. All electrons are taken to have one mean free path λ, which isn't calculated. Correlations that make electrons heavier are left out."], "values": {"plasma_frequency_eV": 7.07, "rms_fermi_velocity_1e5_m_per_s": 10.6, "resistivity_times_mean_free_path_1e-16_ohm_m2": 10.9, "lowest_plasma_frequency_eV": 6.39, "highest_plasma_frequency_eV": 8.27, "resistivity_times_mean_free_path_along_best_axis_1e-16_ohm_m2": 8.37, "resistivity_times_mean_free_path_along_worst_axis_1e-16_ohm_m2": 12.9}, "structure": {"cell": {"a": 8.601, "c": 3.955}, "sites": [["Cu", "2a", 0, 0, 0], ["Ag", "8h", 0.3363, 0.3363, 0], ["Ga", "8i", 0.3308, 0, 0]], "relaxed_in": "r²SCAN", "starting_structure": "a calculated one from the Alexandria database"}, "ground_state": {"method": "r²SCAN", "program": "dft", "energy_above_hull_meV_per_atom": 107, "magnetic_order": "none"}, "notes_on_the_results": {"notes": ["The plasma frequency is 6.39 eV in the ab plane and 8.27 along c, with a root mean square of 7.07. On their own k-mesh, these sums have 0.28 states per eV and atom at the Fermi level.", "The resistivity times λ is 12.9 × 10⁻¹⁶ Ω m² in the ab plane and 8.37 along c, with a harmonic mean of 10.9."]}, "run_times": {"this_property": ["r²SCAN single point with band energies (9 atoms, 320 k-points, bands at 78 k-points): 19 s on 4 vCPUs (Intel Xeon).", "r²SCAN single point with band energies, 9 runs (9 atoms, 320 k-points): from 6 s (bands at 150 k-points) to 39 s (bands at 938 k-points) on 16 vCPUs, summing to 2.4 min.", "BoltzTraP2, band interpolation and Boltzmann transport, 5 runs (9 atoms): from 14 s (5 bands, 78 irreducible k-points) to 70 s (7 bands, 2,418 irreducible k-points) on 4 vCPUs (AMD EPYC), summing to 2.3 min.", "Together these used 49 vCPU-minutes."]}}